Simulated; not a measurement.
{"formula": "InAlS3", "space_group": "Cmc2_1", "property": "Seebeck coefficient against doping and temperature", "of": {"carriers": "holes"}, "method": {"name": "Boltzmann equation at a constant relaxation time, on r²SCAN's bands with spin–orbit coupling and without rVV10", "program": "The DFT code and BoltzTraP2 26.3.1", "known_error": "In our only tests with gaps over 1 eV in r²SCAN, on three oxides and TiCoSb, whose gaps reach 2.2 eV, it fell short of all 14 measured coefficients, typically by a third. Our checks add no k-points between the lines that a note describes, so a value can occasionally be off by several times what they show, above all where many bands cross near an edge, as in a supercell."}, "notes": ["Each mass is that of one parabolic band with as many holes and the same conductivity or Seebeck coefficient.", "The values without an axis are for grains of all orientations side by side.", "While one sign of carrier conducts, the coefficient depends on how the relaxation time changes with energy, and not on its length. The second set of values has scattering in proportion to the density of states, which in doped crystals missed measurements by more, nearly always falling short, and sometimes had the wrong sign.", "Doping only moves the Fermi level in the static crystal's bands, which is crude at 10²¹ per cm³. Phonon drag and polarons are left out, and whether the crystal can be so doped or so heated isn't calculated.", "The remaining notes are on the crystal's structure and ground state.", "The gap in r²SCAN+rVV10 is typically 20 to 30% too narrow, by our tests."], "caution": "Some of these results are doubtful; see the notes after them.", "values": {"net_doping_per_cm3": [1e+18, 1e+19, 1e+20, 1e+21], "seebeck_coefficient_microvolt_per_K": {"300 K": [680, 482, 286, 106], "600 K": [762, 564, 366, 177], "900 K": [813, 615, 417, 224]}, "seebeck_coefficient_with_scattering_by_density_of_states_microvolt_per_K": {"300 K": [624, 427, 237, 79], "600 K": [715, 517, 320, 132], "900 K": [768, 569, 372, 180]}, "seebeck_coefficient_by_axis_microvolt_per_K": {"a": {"300 K": [683, 485, 288, 103], "600 K": [767, 569, 371, 184], "900 K": [820, 621, 424, 232]}, "b": {"300 K": [676, 478, 283, 107], "600 K": [759, 561, 363, 174], "900 K": [808, 610, 412, 219]}, "c": {"300 K": [688, 489, 293, 109], "600 K": [762, 564, 366, 174], "900 K": [814, 615, 417, 225]}}, "conductivity_over_relaxation_time_1e18_per_ohm_m_s": {"300 K": [0.021, 0.21, 2.0, 17], "600 K": [0.015, 0.15, 1.5, 14], "900 K": [0.012, 0.12, 1.2, 11]}, "conductivity_over_relaxation_time_by_axis_1e18_per_ohm_m_s": {"a": {"300 K": [0.021, 0.21, 2.0, 17], "600 K": [0.016, 0.16, 1.6, 14], "900 K": [0.013, 0.13, 1.3, 12]}, "b": {"300 K": [0.033, 0.33, 3.2, 26], "600 K": [0.024, 0.24, 2.4, 21], "900 K": [0.019, 0.19, 1.9, 17]}, "c": {"300 K": [0.0083, 0.083, 0.82, 7.2], "600 K": [0.0064, 0.064, 0.64, 5.7], "900 K": [0.0051, 0.051, 0.51, 4.7]}}, "fermi_level_below_the_valence_band_top_eV": {"300 K": [-0.14, -0.08, -0.02, 0.07], "600 K": [-0.34, -0.22, -0.1, 0.03], "900 K": [-0.57, -0.39, -0.21, -0.02]}, "conductivity_mass_in_electron_masses": {"300 K": [1.4, 1.4, 1.4, 1.7], "600 K": [1.8, 1.8, 1.9, 2.1], "900 K": [2.3, 2.3, 2.3, 2.5]}, "seebeck_mass_in_electron_masses": {"300 K": [4.2, 4.2, 4.2, 3.9], "600 K": [4.0, 4.0, 4.0, 3.9], "900 K": [4.0, 4.0, 4.0, 3.9]}, "highest_power_factor_over_relaxation_time_1e10_W_per_m_K2_s": {"300 K": 23, "600 K": 43, "900 K": 57}, "doping_at_that_power_factor_per_cm3": {"300 K": 4e+20, "600 K": 1e+21, "900 K": 1e+21}, "seebeck_coefficient_at_that_power_factor_microvolt_per_K": {"300 K": 168, "600 K": 177, "900 K": 224}, "gap_of_these_bands_eV": 2.51}, "structure": {"cell": {"a": 3.763, "b": 19.274, "c": 6.139}, "sites": [["In", "4a", 0, 0.1665, 0], ["Al", "4a", 0, 0.3857, 0.0603], ["S", "4a", 0, 0.065, 0.7016], ["S", "4a", 0, 0.2808, 0.2391], ["S", "4a", 0, 0.3949, 0.6996]], "relaxed_in": "r²SCAN+rVV10", "starting_structure": "a calculated one from the Alexandria database"}, "ground_state": {"method": "r²SCAN+rVV10", "program": "dft", "energy_above_hull_meV_per_atom": 3, "magnetic_order": "none"}, "notes_on_the_results": {"notes": ["The bands have a gap of 2.51 eV, against a gap of 2.51 eV without spin–orbit coupling.", "Within 0.3 eV of their top, the valence bands have maxima at a point near k = (0.16, 0.45, 0) (4 valleys), at the zone-boundary point k = (0, 0, 0.5) (one valley, in one spin–orbit branch, 0.13 eV lower), at the zone-boundary point k = (0, 1, 0) (one valley, in one spin–orbit branch, 0.17 eV lower), at Γ (one valley, shared by 2 bands, 0.19 eV lower) and further off at other points. Here k is in the reciprocal axes of the conventional cell. Valleys with a barrier of under 15 meV between them count as one. Where the coupling parts the spins, a valley that is named for a point may lie beside it. Where two bands cross, the interpolation can make the crossing look like a valley.", "The sums count the calculated bands' states within 1.2 eV of the band edges, with BoltzTraP2's limit on the Fermi function's argument (fd._FD_XMAX) set to 60. For the second set, our script finds the mean squared velocity at each energy in bins of 0.005 meV, on up to eight randomly shifted k-meshes.", "BoltzTraP2 interpolated the bands from 553 k-points that symmetry leaves distinct, and misses further points near the edges by about 1 meV. The crystal's lattice planes lie up to 9.6 Å apart, so each k-point near a band edge was put on a line of 16 across the zone, at right angles to those planes. As a check, the sums were repeated with lines of half as many, and with a Fourier series that is smoother from one line to the next, each time with other random shifts. That changes the given tables of Seebeck coefficients and conductivities by 1% or less, with a coefficient's size taken as at least 86 μV/K and at most 500.", "The highest power factor is sought among the dopings of 10¹⁷ to 10²¹ per cm³ that give the coefficient the carriers' own sign, and leave the Fermi level within 0.5 eV of the gap. At 600 and 900 K it is still rising at one of those limits."]}, "run_times": {"this_property": ["r²SCAN single point, 2 runs (10 atoms): 8 s (40 k-points) and 15 s (200 k-points) on 4 vCPUs (AMD EPYC).", "r²SCAN single point with band energies, 3 runs (10 atoms, 40 k-points): from 8 s (bands at 10 k-points) to 19 s (bands at 63 k-points) on 4 vCPUs (AMD EPYC), summing to 39 s.", "r²SCAN+SOC single point with band energies, 3 runs (10 atoms, 40 k-points): from 15 s (bands at 42 k-points) to 45 s (bands at 130 k-points) on 16 vCPUs (Intel Xeon), summing to 87 s.", "r²SCAN+SOC single point with band energies, 2 runs (10 atoms, 40 k-points): 47 s (bands at 200 k-points) and 73 s (bands at 201 k-points) on 16 vCPUs (Intel Xeon).", "BoltzTraP2, band interpolation and Boltzmann transport, 3 runs (10 atoms, 22 bands): from 37 s to 43 s (both of those: 553 irreducible k-points) on 4 vCPUs (AMD EPYC), summing to 2.0 min.", "BoltzTraP2, band interpolation and search for valleys (10 atoms, 22 bands, 158 irreducible k-points): 4 s on 4 vCPUs (AMD EPYC).", "Together these used 67 vCPU-minutes."]}}